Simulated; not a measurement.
{"title": "HCl breaking the Si–O back bond of (*O)(*Si)(*SiH)SiH, on Si(100)-(2×1), with one H on each dimer atom", "sort": "cleavage of a back bond", "process": "chemical etching, by neutral molecules or atoms in a vacuum, with no ions, light or solvent", "equation": "(*O)(*Si)(*SiH)SiH + HCl(g) → (*Si)(*SiH)SiHCl + *OH", "notation": "A star marks an atom that is bound to the rest of the solid, a dot a dangling bond, and (g) one molecule or atom in the gas.", "surface": "Si(100)-(2×1), with one H on each dimer atom. An O atom was put into one of the reacting atom's bonds to the solid.", "molecules": ["HCl, hydrogen chloride"], "series": [{"series": "A molecule breaks one of a surface atom's bonds (the proton's relay: none; the surface: Si(100)-(2×1), with one H on each dimer atom; the site: 1; the bond: to *O (a back bond); the atom's end groups: H; the atom's bonds to the solid: 3; the O atoms in its back bonds: 1)", "what_changes": "the etchant", "here": "HCl"}, {"series": "A molecule breaks one of a surface atom's bonds (the etchant: HCl; the proton's relay: none; the surface: Si(100)-(2×1), with one H on each dimer atom; the site: 1; the atom's end groups: H; the atom's bonds to the solid: 3; the O atoms in its back bonds: 1; the kind of bond: one to the solid)", "what_changes": "the bond", "here": "to *O (a back bond)"}, {"series": "A molecule breaks one of a surface atom's bonds (the etchant: HCl; the proton's relay: none; the surface: Si(100)-(2×1), with one H on each dimer atom; the site: 1; the bond: to *O (a back bond); the atom's end groups: H; the atom's bonds to the solid: 3)", "what_changes": "the O atoms in its back bonds", "here": "1"}], "method": {"slab": "The slab was cut from the bulk crystal, with 7 atomic layers and an H-capped back. The lowest 2 layers and their H are held. For this record DFT relaxed all but the 32 held atoms of the slab's 81 (Si₅₆H₂₄O), in a periodic cell of 10.87 by 10.87 Å at 90° (1.18 nm²) that is 25 Å high. The cell's sides and the held atoms' places were set beforehand, with our DFT code, another plane-wave PAW code.", "dft": "Plane-wave PAW DFT in VASP 6.6.1, with a cutoff of 500 eV, a 2×2 mesh of k-points shifted from Γ by 0.5 and 0.5 of a step, Gaussian smearing of 0.01 eV and a dipole correction. Each gas is one molecule in a box, at the same cutoff. The PAW datasets are VASP's Cl_h, H_GW, O_GW_new and Si, whose projectors are applied in real space on slabs. Structures were converged on r²SCAN+rVV10's own forces, to 0.03 eV/Å unless a doubt says otherwise, by our optimiser, in which a learned potential only chooses the next point. Each energy is then a single point from a fresh start, with its total moment held at a whole number. Where a closed shell on a slab had orbitals that polarise easily, or a narrow gap, a start with opposed moments was tried too, and a triplet if that won, if the gap was narrow or, in r²SCAN+rVV10, if one atom had filled and empty levels close together. A molecule with a small gap was tried at other total moments. Other methods began from r²SCAN+rVV10's moments, and on a slab kept an open shell's total. The lowest state is given, and that search can miss a lower one. The values in HSE06-D3(BJ), rev-vdW-DF2 and RPBE are such single points on r²SCAN+rVV10's structures, and not those methods' own minima or saddles. RPBE has no dispersion term, so can put a state that dispersion binds, as it does a large adsorbed molecule, far too high. Short launches in RPBE start each run, seed its spins, and print the charges of r²SCAN+rVV10's orbitals, which they then hold still. Their energies and forces, of which VASP can warn, aren't used. HSE06's exact exchange is on VASP's coarser grid (PRECFOCK = Fast), which by an estimate puts about 1% of such cases off by 0.02 to 0.05 eV, or over 10% of a small value.", "search": "Paths were searched with the potential PET-MAD (PET-MAD-S 1.6, learned from r²SCAN without spin), with D3(BJ) added. From 1 choice of reacting atoms it relaxed 99 poses with the bonds half made, tried to climb from 7 of them to saddles, and drove the bonds from 10 other starts, and found 12 paths, repeats included. 4 of the lowest paths were then tried in DFT. The record gives one that runs downhill from the gas if there is one, and otherwise the lowest, preferring those without side reactions. Each saddle has a negative curvature in DFT, and was followed down on both sides. A lower path, or another reaction altogether, may exist. Any barrier between the gas and the path's start wasn't searched for in DFT. Beside those counts, a second search from 24 new starts, with another learned potential, offered DFT two further paths. The lowest product was also sought by a second search, from new starts.", "clusters": "A value “on a cluster” is the slab's in HSE06-D3(BJ), plus the named method's less HSE06-D3(BJ)'s on H11ClOSi4, which is cut from each structure around the reacting atoms, with H on its 8 cut bonds. A gas is its own cluster. Those runs are PySCF's, all-electron and scalar-relativistic (X2C), with density fitting and no counterpoise correction. The functionals are in x2c-TZVPPall with added diffuse functions, and the VV10 and rVV10 terms are evaluated on densities that were converged without them. CCSD(T) is on restricted Hartree–Fock orbitals in x2c-TZVPPall, with a frozen core, and without the empty natural orbitals that MP2 and HSE06 hardly fill. MP2 adds those orbitals and the step to x2c-QZVPPall with diffuse functions, without extrapolating. Whatever the cluster leaves out, such as most of a molecule's binding by dispersion, stays the hybrid's. As a test of the cut, the change from r²SCAN+rVV10 to HSE06-D3(BJ) in the barrier differs by 0.03 eV between cluster and slab, or 3% of that value. In six steps of deposition, ωB97M-V's values on a cluster lay a mean 0.07 eV (6%) from its values on the whole slab in our DFT code, mostly binding more, and 0.19 eV (25%) for one adsorption.", "zero_point_terms": "They are harmonic, from the vibrations of 9 atoms at and around the reacting bonds, with all the others held. DFT's are from central differences of 0.03 Å, which soften the turning of an X–H, so that a free H₂'s or HF's reads up to about 200i cm⁻¹. "}, "known_errors": ["Where 17 saddles from the same search were set against experiments, mostly for small molecules on silicon and metals, r²SCAN+rVV10's energy from the gas was off by 0.38 eV on average (70% of their mean size), and too low in 16. Against seven measured activation energies of eliminations from silanes, halodisilanes and germanes in the gas, r²SCAN+rVV10 with zero-point terms was off by 0.18 eV on average (8%), and missed our mark on the changes between like reactions (0.28 eV off, or about 100% of their mean size). On those molecules ωB97M-V (7%) and CCSD(T) (5%) met our marks. The highest step of one atom's removal didn't predict the measured activation energies of eight whole etches of Si and SiO₂, and missed our mark. Three of those, all by halogens or their atoms, had a stage for which no path to a stable product was found, and the other five were off by 0.8 eV on average (about 80%). These checks, and any counts of repeated searches, are from calculations in our DFT code, another code. The quickest 26 of 28 steps that were searched afresh in both codes had the same sort of outcome, though in one a search found only a part of the path. Their r²SCAN+rVV10 barriers and other energies differed by a mean 0.018 eV (under 2%), and by at most 0.05 eV but for two reaction energies (0.13 and 0.28 eV), whose searches probably found different products. The other 2 weren't compared.", "In a random 44 steps with a whole barrier, a harder search from another seed moved that by a mean 0.04 eV (3%), and lowered no highest saddle by over 0.05 eV, but in two it found only a barrier 0.3 or 0.5 eV (5 or 48%) higher. Of eight with a partial or stray path, it lowered one by 1.05 eV (75% of those barriers' mean). Of 11 with no barrier, it gave a saddle in one. ", "Energies are electronic ones, extrapolated to no smearing, with no zero-point, thermal or entropy terms and no spin–orbit coupling. They hold for this slab and coverage, and the slab's size wasn't varied for this case."], "doubts": ["This is the flat monohydride, whereas a wafer that was last cleaned in HF is rougher and richer in H."], "reacting_bonds": {"mechanism_searched": "The reacting Si atom gains Cl, and the O atom from which it parts gains H.", "site_and_mechanism": "directly", "bonds_to_form": ["Si49–Cl82", "O81–H83"], "bonds_to_break": ["Cl82–H83", "Si49–O81"]}, "outcome": "One saddle was found on the path.", "values": [{"quantity": "barrier", "definition": "The energy of the saddle less that of the adsorbed complex. The path itself starts 0.09 eV above the latter, and no barrier between those two was calculated.", "eV": {"r²SCAN+rVV10": 1.0, "CCSD(T) on a cluster": 1.19, "HSE06-D3(BJ)": 1.02, "rev-vdW-DF2": 0.93, "RPBE": 1.01, "ωB97M-V on a cluster": 1.06}, "agreement": "The slab's 3 methods with dispersion span 0.09 eV, or 9% of r²SCAN+rVV10's value.", "zero_point_term_to_add_eV": {"r²SCAN+rVV10": 0.06}}, {"quantity": "saddle's energy from the gas", "definition": "The energy of the saddle less that of the reactants apart. It's negative where the saddle lies below the gas's level.", "eV": {"r²SCAN+rVV10": 0.7, "CCSD(T) on a cluster": 0.89, "HSE06-D3(BJ)": 0.68, "rev-vdW-DF2": 0.62, "RPBE": 1.04, "ωB97M-V on a cluster": 0.76}, "agreement": "The slab's 3 methods with dispersion agree on the sign, and span 0.08 eV, or 11% of r²SCAN+rVV10's value. RPBE, without dispersion, has the same sign as r²SCAN+rVV10.", "zero_point_term_to_add_eV": {"r²SCAN+rVV10": 0.11}}, {"quantity": "reverse barrier", "definition": "The energy of the saddle less that of the path's end.", "eV": {"r²SCAN+rVV10": 0.18, "CCSD(T) on a cluster": 0.25, "HSE06-D3(BJ)": 0.22, "rev-vdW-DF2": 0.16, "RPBE": 0.19, "ωB97M-V on a cluster": 0.24}, "agreement": "The slab's 3 methods with dispersion span 0.06 eV, or 33% of r²SCAN+rVV10's value.", "zero_point_term_to_add_eV": {"r²SCAN+rVV10": 0.0}}, {"quantity": "largest rise", "definition": "Each method's own largest rise from one state to a later one, between the reactants and the products, among the states that it calculated. In r²SCAN+rVV10 it's from the adsorbed complex to the saddle.", "eV": {"r²SCAN+rVV10": 1.0, "CCSD(T) on a cluster": 1.19, "HSE06-D3(BJ)": 1.02, "rev-vdW-DF2": 0.93, "RPBE": 1.04, "ωB97M-V on a cluster": 1.06}, "agreement": "The slab's 3 methods with dispersion span 0.09 eV, or 9% of r²SCAN+rVV10's value.", "zero_point_term_to_add_eV": {"r²SCAN+rVV10": 0.06}}, {"quantity": "adsorption energy", "definition": "The energy of the adsorbed complex less that of the reactants apart. It's negative where the gas binds, before it reacts. Only places near the reacting sites were searched.", "eV": {"r²SCAN+rVV10": -0.3, "CCSD(T) on a cluster": -0.29, "HSE06-D3(BJ)": -0.34, "rev-vdW-DF2": -0.32, "RPBE": 0.03, "ωB97M-V on a cluster": -0.3}, "agreement": "The slab's 3 methods with dispersion agree on the sign, and span 0.04 eV, or 13% of r²SCAN+rVV10's value.", "zero_point_term_to_add_eV": {"r²SCAN+rVV10": 0.05}}, {"quantity": "reaction energy", "definition": "The energy of the path's end less that of the reactants apart. It's negative where the step releases energy. The product is the minimum in which this path ends, and may not be the lowest.", "eV": {"r²SCAN+rVV10": 0.52, "CCSD(T) on a cluster": 0.64, "HSE06-D3(BJ)": 0.46, "rev-vdW-DF2": 0.46, "RPBE": 0.85, "ωB97M-V on a cluster": 0.51}, "agreement": "The slab's 3 methods with dispersion agree on the sign, and span 0.06 eV, or 12% of r²SCAN+rVV10's value. RPBE, without dispersion, has the same sign as r²SCAN+rVV10.", "zero_point_term_to_add_eV": {"r²SCAN+rVV10": 0.11}}], "rate_constants": {"about": "log₁₀ of rates in s⁻¹ over one saddle at one site, by harmonic transition-state theory. Each takes its method's energies, and r²SCAN+rVV10's quantum vibrations of the atoms that the zero-point terms cover, with those under 50 cm⁻¹ raised to that. The spread is that of the methods with dispersion. It isn't the whole error, since tunnelling, other paths, anharmonic motion and the other atoms' entropy are left out. None is given where a barrier is too low for the theory, or from a molecule that the method binds by under 3kT. They haven't been checked against measurements, and aren't rates of growth or etching.", "tables": [{"of": "From the gas over the saddle. It's for a free site and an ideal gas at 1 Torr, and holds while adsorbed molecules mostly desorb again. None is given where they would mostly fill the site.", "rates": [{"celsius": 25, "log10_per_second": {"r²SCAN+rVV10": -11.1, "CCSD(T) on a cluster": -14.3, "HSE06-D3(BJ)": -10.7, "rev-vdW-DF2": -9.6, "RPBE": -16.8, "ωB97M-V on a cluster": -12.1}, "spread_in_decades": 4.7}, {"celsius": 250, "log10_per_second": {"r²SCAN+rVV10": -5.3, "CCSD(T) on a cluster": -7.1, "HSE06-D3(BJ)": -5.0, "rev-vdW-DF2": -4.4, "RPBE": -8.5, "ωB97M-V on a cluster": -5.8}, "spread_in_decades": 2.7}, {"celsius": 600, "log10_per_second": {"r²SCAN+rVV10": -2.1, "CCSD(T) on a cluster": -3.2, "HSE06-D3(BJ)": -1.9, "rev-vdW-DF2": -1.6, "RPBE": -4.0, "ωB97M-V on a cluster": -2.4}, "spread_in_decades": 1.6}]}, {"of": "From the adsorbed complex over the saddle. The molecule can desorb instead, so this doesn't rank gases by how readily they react.", "rates": [{"celsius": 25, "log10_per_second": {"r²SCAN+rVV10": -6.1, "CCSD(T) on a cluster": -9.2, "HSE06-D3(BJ)": -6.4, "rev-vdW-DF2": -4.9, "RPBE": null, "ωB97M-V on a cluster": -7.0}, "spread_in_decades": 4.3}, {"celsius": 250, "log10_per_second": {"r²SCAN+rVV10": 1.6, "CCSD(T) on a cluster": -0.2, "HSE06-D3(BJ)": 1.4, "rev-vdW-DF2": 2.2, "RPBE": null, "ωB97M-V on a cluster": 1.1}, "spread_in_decades": 2.4}, {"celsius": 600, "log10_per_second": {"r²SCAN+rVV10": 5.6, "CCSD(T) on a cluster": 4.6, "HSE06-D3(BJ)": 5.5, "rev-vdW-DF2": 6.0, "RPBE": null, "ωB97M-V on a cluster": 5.3}, "spread_in_decades": 1.4}]}, {"of": "Backwards from the path's end over the saddle.", "rates": [{"celsius": 25, "log10_per_second": {"r²SCAN+rVV10": 8.9, "CCSD(T) on a cluster": 7.7, "HSE06-D3(BJ)": 8.3, "rev-vdW-DF2": 9.3, "RPBE": 8.7, "ωB97M-V on a cluster": 7.8}, "spread_in_decades": 1.6}, {"celsius": 250, "log10_per_second": {"r²SCAN+rVV10": 10.2, "CCSD(T) on a cluster": 9.5, "HSE06-D3(BJ)": 9.8, "rev-vdW-DF2": 10.4, "RPBE": 10.1, "ωB97M-V on a cluster": 9.6}, "spread_in_decades": 0.9}, {"celsius": 600, "log10_per_second": {"r²SCAN+rVV10": 10.8, "CCSD(T) on a cluster": 10.4, "HSE06-D3(BJ)": 10.6, "rev-vdW-DF2": 11.0, "RPBE": 10.8, "ωB97M-V on a cluster": 10.5}, "spread_in_decades": 0.6}]}]}, "notes": ["A separate search over sites and conformers found no product of this equation alone that lies more than 0.05 eV below this path's."], "states": {"about": "All of these are r²SCAN+rVV10's, unless a key names another method. An atom's number is its place in the cell, and a bonded neighbour is any atom within about 1.3 times the sum of the covalent radii, which at a saddle can be a mere contact. Energies count from the surface before the step, with any arriving gas far away. An imaginary wavenumber is from DFT's curvature along a direction that the optimiser's model gave, so its size is roughly a lower limit. Stiff vibrations are the harmonic ones above 1300 cm⁻¹, of the atoms around the reacting bonds alone. A slab's gap and edges are those of the whole thin slab at its k-points, surface states and underside included, so they aren't the material's own. Those points omit Γ, so they can overstate even the slab's gap, and serve only to compare states. Where a molecule has no bound empty level, its LUMO is a state of its box. The dipole is the whole cell's, and is positive where its positive end is on top. Bader's charges are left out where their basins were doubtful, and on a slab with covalent bonds between like atoms, where their signs can mislead. Hirshfeld's are on another scale, and are usually several times smaller. ", "in_order": [{"state": "the surface before the step", "is": "a minimum", "lengths_Å": {"Si49–O81": 1.64}, "stiff_vibrations_per_cm": [2150, 2174], "bonded_neighbours_Å": {"Si49": "H73 1.49, O81 1.64, Si41 2.34, Si52 2.41", "O81": "Si49 1.64, Si48 1.66"}, "hirshfeld_charges_e": {"Si49": 0.24, "O81": -0.3}, "gap_eV": {"r²SCAN+rVV10": 1.86, "HSE06-D3(BJ)": 2.29}, "band_edges_from_the_vacuum_eV": {"r²SCAN+rVV10": {"highest_filled": -5.34, "lowest_empty": -3.49}, "HSE06-D3(BJ)": {"highest_filled": -5.59, "lowest_empty": -3.31}}, "dipole_e_Å": 0.01, "angles_deg": {"Si49–O81–Si48": 131}}, {"state": "the arriving gas", "is": "a molecule of HCl", "lengths_Å": {"Cl82–H83": 1.28}, "stiff_vibrations_per_cm": [2979], "bonded_neighbours_Å": {"Cl82": "H83 1.28", "H83": "Cl82 1.28"}, "hirshfeld_charges_e": {"Cl82": -0.11, "H83": 0.11}, "homo_lumo_gap_eV": {"r²SCAN+rVV10": 7.79, "HSE06-D3(BJ)": 8.3}}, {"state": "the adsorbed complex", "is": "a minimum off the path, the lowest that was found with the gas whole, which may lie at another site", "energy_eV": -0.3, "lengths_Å": {"Cl82–H83": 1.3, "H83–O81": 1.81, "H83–Si49": 2.9}, "stiff_vibrations_per_cm": [2156, 2180, 2614], "bonded_neighbours_Å": {"Si49": "H73 1.49, O81 1.66, Si41 2.34, Si52 2.40", "O81": "Si49 1.66, Si48 1.68", "Cl82": "H83 1.30", "H83": "Cl82 1.30"}, "hirshfeld_charges_e": {"Si49": 0.23, "O81": -0.28, "Cl82": -0.11, "H83": 0.07}, "gap_eV": {"r²SCAN+rVV10": 1.85, "HSE06-D3(BJ)": 2.29}, "dipole_e_Å": -0.19}, {"state": "the path's start", "is": "a minimum", "energy_eV": -0.21, "lengths_Å": {"Si49–Cl82": 3.59, "O81–H83": 2.19, "Cl82–H83": 1.29, "Si49–O81": 1.66}}, {"state": "the saddle", "is": "a saddle", "energy_eV": 0.7, "lengths_Å": {"Si49–Cl82": 2.25, "O81–H83": 0.98, "Cl82–H83": 2.12, "Si49–O81": 1.93}, "angles_deg": {"H83–Cl82–Si49": 64, "O81–Si49–Cl82": 80, "Cl82–H83–O81": 115, "Si49–O81–H83": 101}, "stiff_vibrations_per_cm": [2068, 2162, 3411], "bonded_neighbours_Å": {"Si49": "H73 1.50, O81 1.93, Cl82 2.25, Si52 2.37, Si41 2.47", "O81": "H83 0.98, Si48 1.77, Si49 1.93", "Cl82": "Si49 2.25", "H83": "O81 0.98"}, "hirshfeld_charges_e": {"Si49": 0.2, "O81": -0.2, "Cl82": -0.17, "H83": 0.13}, "gap_eV": {"r²SCAN+rVV10": 1.86, "HSE06-D3(BJ)": 2.29}, "dipole_e_Å": -0.24}, {"state": "the path's end", "is": "a minimum", "energy_eV": 0.52, "lengths_Å": {"Si49–Cl82": 2.11, "O81–H83": 0.97, "Cl82–H83": 2.32, "Si49–O81": 2.39}, "stiff_vibrations_per_cm": [2064, 2151, 3692], "bonded_neighbours_Å": {"Si49": "H73 1.51, Cl82 2.11, Si52 2.37, Si41 2.39", "O81": "H83 0.97, Si48 1.68", "Cl82": "Si49 2.11", "H83": "O81 0.97"}, "hirshfeld_charges_e": {"Si49": 0.17, "O81": -0.25, "Cl82": -0.11, "H83": 0.14}, "gap_eV": {"r²SCAN+rVV10": 1.87, "HSE06-D3(BJ)": 2.3}, "dipole_e_Å": -0.12}]}, "structures": {"about": "Positions in Å of the reacting groups and the atoms that hold them, with the vacuum along +z. The minima and saddles are r²SCAN+rVV10's. The slab is periodic in its plane, so two bonded atoms may be printed a cell apart.", "the path's start": "Si41 4.22 6.73 13.69; Si48 1.26 3.93 13.78; Si49 3.61 5.10 15.25; Si52 5.06 3.20 15.00; H73 3.74 5.64 16.62; O81 2.01 4.69 15.06; Cl82 2.45 3.11 17.99; H83 1.88 3.76 17.04", "the saddle": "Si41 4.16 6.64 13.81; Si48 1.25 3.93 13.66; Si49 3.78 4.98 15.60; Si52 5.11 3.11 15.01; H73 4.66 5.79 16.50; O81 1.95 4.86 15.00; Cl82 2.81 4.17 17.45; H83 1.50 4.60 15.84", "the path's end": "Si41 4.27 6.73 13.86; Si48 1.23 3.95 13.63; Si49 4.16 5.16 15.66; Si52 5.11 3.09 15.04; H73 5.41 5.57 16.39; O81 1.97 4.99 14.73; Cl82 2.92 5.32 17.36; H83 1.48 5.12 15.55"}, "run_times": ["relaxations with the learned potential PET-MAD and D3(BJ) (81 atoms): 64 s on 8 vCPUs (AMD EPYC).", "search for the lowest product with the learned potential PET-MAD and D3(BJ) (83 atoms): 271 s on 16 vCPUs (AMD EPYC).", "search for the step's paths with the learned potential PET-MAD and D3(BJ) (83 atoms): 1,353 s on 16 vCPUs (AMD EPYC).", "starts for a second search with the learned potential PET-MAD and D3(BJ) (83 atoms): 301 s on 8 vCPUs (AMD EPYC).", "searches for saddles and their ends with a learned potential, and not DFT (83 atoms): 41 s on one shared H100.", "single points on a second search's paths with the learned potential PET-MAD and D3(BJ) (83 atoms): 48 s on 4 vCPUs (AMD EPYC).", "first guesses at the step's saddles with the learned potential PET-MAD and D3(BJ) (83 atoms): 322 s on 16 vCPUs (AMD EPYC).", "relaxations with a learned potential, and not DFT (83 atoms): 29 s on one shared H100.", "checks of the proposed structures with the learned potential PET-MAD and D3(BJ) (83 atoms): 14 s on 8 vCPUs (AMD EPYC).", "single points of a molecule or a capped cluster in HSE06-D3(BJ), ωB97M-V, r²SCAN+rVV10, in a triple-zeta basis, in PySCF, 5 runs (2 to 17 atoms): 6 to 150 s each on 8 vCPUs (AMD EPYC, Intel Xeon).", "CCSD(T) of a molecule or a capped cluster in a triple-zeta basis, with MP2 in a quadruple-zeta one, in PySCF, 5 runs (2 to 17 atoms): 8 to 309 s each on 8 vCPUs (AMD EPYC, Intel Xeon)."]}